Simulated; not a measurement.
{"formula": "Hf2ZnAs", "space_group": "P2_1/m", "property": "Bader charges", "method": {"name": "r²SCAN, with Bader's analysis of the density", "program": "our DFT code", "known_error": "In our tests on over 100 crystals, our DFT code's and VASP's mean charges of an element differed by 0.01 e in the median, and by about 0.3 e at most, in perchlorates, where our DFT code's match a calculation with all the electrons."}, "notes": ["A Bader charge is not an oxidation state: in a salt it's usually smaller, and in an alloy it also counts how the atoms share the space.", "Our own script averages the atoms' charges, and gives any maximum of the density on a bond between two like atoms of a non-metal or metalloid to those atoms.", "Electrons between the atoms, as in an electride, count as an atom's unless the density has a maximum there.", "The values leave out spin–orbit coupling."], "values": {"mean_charges_e": {"Hf": 1.36, "Zn": -1.07, "As": -1.65}, "mean_basin_volumes_Å3": {"Hf": 15.6, "Zn": 18.1, "As": 22.1}}, "structure": {"cell": {"a": 5.344, "b": 3.742, "c": 7.618, "beta": 110.38}, "sites": [["Hf", "2e", 0.207, 0.25, 0.4306], ["Hf", "2e", 0.2113, 0.25, 0.9241], ["Zn", "2e", 0.6772, 0.25, 0.7941], ["As", "2e", 0.6597, 0.25, 0.2925]], "relaxed_in": "r²SCAN", "starting_structure": "a calculated one from the Alexandria database"}, "ground_state": {"method": "r²SCAN", "program": "our DFT code", "energy_above_hull_meV_per_atom": 62, "magnetic_order": "none"}, "run_times": {"this_property": ["Our DFT code, r²SCAN single point with Bader charges (8 atoms, 630 k-points): 24 s on 16 vCPUs (AMD EPYC)."]}}